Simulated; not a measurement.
{"formula": "Pt9Sn2Ge", "space_group": "P4/mmm", "property": "band gap", "method": {"name": "HSE06, without phonons or spin–orbit coupling", "program": "dft", "known_error": "In our tests HSE06 closed several narrow gaps, of up to 0.3 eV, and an optical one of 0.75 eV. A zero can also be false where the real crystal has a lower symmetry."}, "values": {"band_gap_eV": 0.0, "band_gap_with_spin_orbit_eV": null}, "structure": {"cell": {"a": 4, "c": 11.957}, "sites": [["Pt", "1a", 0, 0, 0], ["Pt", "2e", 0, 0.5, 0.5], ["Pt", "2g", 0, 0, 0.3302], ["Pt", "4i", 0, 0.5, 0.1603], ["Sn", "2h", 0.5, 0.5, 0.3307], ["Ge", "1c", 0.5, 0.5, 0]], "relaxed_in": "r²SCAN", "starting_structure": "a calculated one from the Alexandria database"}, "ground_state": {"method": "r²SCAN", "program": "dft", "energy_above_hull_meV_per_atom": 48, "band_gap_eV": 0.0, "band_gap_with_spin_orbit_eV": 0.0, "magnetic_order": "none"}, "notes_on_the_results": {"notes": ["HSE06 with spin–orbit coupling wasn't run, since so plain a metal would have no gap with it either.", "The remaining notes are on the crystal's structure and ground state.", "Spin–orbit coupling takes the ground state's density of states at the Fermi level from 0.32 to 0.39 per eV per atom."]}, "run_times": {"this_property": ["HSE06 single point with band energies (12 atoms, 147 k-points, bands at 8 k-points): 25 s on 16 vCPUs (AMD EPYC)."]}}